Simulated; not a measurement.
{"formula": "Ge(SeO3)2", "space_group": "P2_1/c", "property": "surface energy and band edges", "of": {"face": "(0 1 0)", "termination": "O, with O at 1.36 Å, Se at 1.64 Å, O at 1.72 Å and Ge at 2.83 Å beneath it as cut"}, "method": {"name": "r²SCAN on a slab, with HSE06 for the band edges that are marked so", "program": "dft", "known_error": "In our tests on ten faces, ionisation energies were on average 0.4 eV off in HSE06 and 0.8 in r²SCAN, and up to 1.1 and 1.7 too low (MgO), and seven faces' affinities 0.3 and 0.4 eV off on average, and up to 0.9 and 1.2; the surface energy is untested."}, "notes": ["The band edges are the crystal's own, and leave out the face's states in the gap.", "The cut isn't flat, but goes round some atoms.", "The cut breaks 5.4 Ge–O (1.88 Å) bonds per nm², for the two new faces together.", "The slab is bare and stoichiometric. A learned potential (PET-OMat) chose its cut and starting positions, from which r²SCAN relaxed it, with its middle held. A reconstruction may have been missed.", "The remaining notes are on the crystal's structure and ground state.", "The gap in r²SCAN is typically 20 to 30% too narrow, by our tests."], "caution": "Some of these results are doubtful; see the notes after them.", "values": {"surface_energy_J_per_m2": 0.69, "ionisation_energy_eV": 9.56, "electron_affinity_eV": 4.82, "ionisation_energy_hse06_eV": 10.39, "electron_affinity_hse06_eV": 4.56, "gap_at_face_eV": 3.77, "filled_surface_states_above_valence_top_eV": 0.97, "tensile_surface_stress_averaged_over_directions_N_per_m": 0.2, "outer_atoms_move_out_from_slab_middle_A": {"O": 0.54}}, "structure": {"cell": {"a": 5.067, "b": 6.879, "c": 8.83, "beta": 124.1}, "sites": [["Ge", "2a", 0, 0, 0], ["Se", "4e", 0.3106, 0.1727, 0.7964], ["O", "4e", 0.1951, 0.0891, 0.242], ["O", "4e", 0.2882, 0.7128, 0.5872], ["O", "4e", 0.2839, 0.1604, 0.9828]], "relaxed_in": "r²SCAN", "starting_structure": "a calculated one from the Materials Project", "slab": {"atoms": 54, "thickness_A": 20.6, "surface_cell": {"a": 5.07, "b": 7.31, "gamma": 90.9}}}, "ground_state": {"method": "r²SCAN", "program": "dft", "energy_above_hull_meV_per_atom": 0, "magnetic_order": "none"}, "notes_on_the_results": {"notes": ["Relaxing moves O atoms by up to 2.0 Å, so the values are of a face that has rearranged, and may no longer end as it was cut."]}, "run_times": {"this_property": ["The learned potential PET-OMat, first guess at the structure, which DFT may not use (18 atoms): 9 s on 4 vCPUs (AMD EPYC).", "The learned potential PET-OMat, screening and relaxations of candidate slabs, 3 runs (at most 128 atoms): from 3.0 min (1 face) to 11 min (12 faces) on 16 vCPUs, summing to 17 min.", "r²SCAN relaxation in a fixed cell, 8 runs (cell with vacuum): from 26 s (36 atoms, 12 k-points, 6 steps) to 69 s (54 atoms, 8 k-points, 13 steps) on 16 vCPUs (AMD EPYC), summing to 5.7 min.", "r²SCAN single point, 7 runs (cell with vacuum): from 15 s (54 atoms, 6 k-points) to 30 s (72 atoms, 8 k-points) on 16 vCPUs (AMD EPYC), summing to 2.5 min.", "r²SCAN single point, 8 runs: from 11 s (18 atoms, 48 k-points) to 45 s (36 atoms, 12 k-points, cell with vacuum) on 4 vCPUs (AMD EPYC), summing to 3.5 min.", "r²SCAN single point with band energies, 4 runs (cell with vacuum): from 39 s (54 atoms, 12 k-points, bands at 22 k-points) to 74 s (54 atoms, 12 k-points, bands at 29 k-points) on 16 vCPUs (AMD EPYC), summing to 3.7 min.", "r²SCAN single point with band energies, 2 runs (18 atoms, bands at 1 k-point): 10 s (24 k-points) and 11 s (36 k-points) on 4 vCPUs (AMD EPYC).", "HSE06 single point with band energies (18 atoms, 24 k-points, bands at 5 k-points): 16 s on 16 vCPUs (AMD EPYC).", "HSE06 single point, 4 runs (6 k-points, cell with vacuum): from 48 s (36 atoms) to 99 s (54 atoms) on 16 vCPUs (AMD EPYC), summing to 4.2 min.", "Together these used 9.3 vCPU-hours.", "These runs were for 4 cuts of its faces together."]}}